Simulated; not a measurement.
{"formula": "La3Ni2O7", "space_group": "Cmcm", "property": "magnetic ground state among collinear orders", "method": {"name": "r²SCAN+U (U = 2.4 eV on Ni)", "program": "dft", "known_error": "On oxides and halides with a U in our tests, it told rightly whether a magnet has a net moment or is an antiferromagnet in 158 of 184, missed measured ordered moments by 0.3 μB on average, and gave an order to 10 of 11 that really have none. Its competing phases and elements may have used one too. Put on one zero, their energies agreed within 0.13 meV per atom in nine of ten, but about one magnetic run in fifty ended in another state."}, "notes": ["The moments are spins alone, and a site's is that within a sphere whose radius is about 0.4 of its atom's shortest bond.", "A label such as O4 counts that element's sites, in the structure's order.", "The polarisation is averaged over about 0.1 eV."], "caution": "Some of these results are doubtful; see the notes after them.", "values": {"magnetic_order": "ferromagnetic", "kind_of_order_is_decided_in_this_method": false, "net_moment_μB_per_formula_unit": 3.0, "magnetisation_T": 0.23, "site_moments_μB": {"Ni": 1.43, "O4": 0.03}, "spin_polarisation_at_fermi_level_percent": 100, "whole_band_gap_of_the_insulating_spin_eV": 3.07, "list_of_orders": [{"order": "parallel spins", "energy_meV_per_magnetic_atom": 0}, {"order": "spins opposed in none of the Ni–Ni pairs at 3.86 Å, none at 3.89 Å, none at 3.94 Å and all at 6.75 Å", "energy_meV_per_magnetic_atom": 0.3}, {"order": "spins opposed in none of the Ni–Ni pairs at 3.86 Å, none at 3.89 Å, all at 3.94 Å and none at 6.75 Å", "energy_meV_per_magnetic_atom": 11.1}, {"order": "spins opposed in none of the Ni–Ni pairs at 3.86 Å, none at 3.89 Å, all at 3.94 Å and all at 6.75 Å", "energy_meV_per_magnetic_atom": 11.3}, {"order": "spins opposed in all of the Ni–Ni pairs at 3.86 Å, all at 3.89 Å, all at 3.94 Å and none at 6.75 Å", "energy_meV_per_magnetic_atom": 243}]}, "measured": ["The measured magnetic order is antiferromagnetic, a spin-density wave, by nuclear magnetic resonance, on a single crystal, at low temperature (Zhao et al., arXiv:2402.03952, 2024).", "A real order can be non-collinear, or repeat over a longer distance than any of the few arrangements that are calculated.", "Measured: ordered moment 0.66 μB (powder, for Ni, 4 K, muon spin rotation)."], "structure": {"cell": {"a": 20.244, "b": 5.532, "c": 5.431}, "sites": [["La", "4c", 0, 0.2513, 0.25], ["La", "8g", 0.1796, 0.239, 0.25], ["Ni", "8g", 0.0973, 0.748, 0.25], ["O", "4c", 0, 0.6855, 0.25], ["O", "8e", 0.0871, 0, 0], ["O", "8e", 0.3915, 0, 0], ["O", "8g", 0.2038, 0.7969, 0.25]], "relaxed_in": "r²SCAN+U (U = 2.4 eV on Ni)", "starting_structure": "a measured one from the Crystallography Open Database"}, "ground_state": {"method": "r²SCAN+U", "program": "dft", "energy_above_hull_meV_per_atom": 5}, "notes_on_the_results": {"notes": ["By their coarse meshes of k-points, the list's energies can be several meV off.", "In r²SCAN the crystal comes out antiferromagnetic instead.", "The magnetic order is undecided, since the lowest states are too close to rank with confidence. One of them has opposed spins and no net moment, and the values are for another. The pairs that O bridges at over 140° are Ni–O–Ni at 3.86 to 3.94 Å (160 to 168°).", "This is the lowest state found from 21 collinear starts. The list's distances and energies, per Ni, are from rougher runs with fewer k-points, on the structure relaxed from parallel spins. With the full k-points, and relaxed only where that promised a gain, the best other state lies 0.1 meV per Ni higher. The list leaves out further states, from +34 up.", "The electrons with a U may settle in several states, and this is the lowest that a search found in this cell.", "The ground state's Fermi level lies about 1.4 eV below a gap of about 0.6 eV, with 2 holes between them for every 24 atoms. It is a half-metal, with its gap in the minority spin.", "The crystal comes out as a metal with its U, which suits insulators: a U favours moments, and an order of charges or orbitals that would open a gap can be missed."]}}